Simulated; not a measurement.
{"formula": "V2C", "space_group": "P-3m1", "property": "plasma frequency and Fermi velocity", "method": {"name": "r²SCAN", "program": "The DFT code and BoltzTraP2 26.3.1", "known_error": "In our tests on 28 metals, its plasma frequencies missed the measured ones by 13% in the median and were mostly too high, most of all in the magnets Fe and FeSn, at 1.7 and 2.6 times the measured."}, "notes": ["The remaining notes are on the crystal's structure and ground state.", "A real form can lie above another if it is made at high pressure or temperature. DFT can also misrank two forms, as r²SCAN puts rutile above anatase, and hcp Co above bcc."], "caution": "Some of these results are doubtful; see the notes after them.", "structure": {"cell": {"a": 2.877, "c": 4.502}, "sites": [["V", "2d", "1/3", "2/3", 0.2543], ["C", "1a", 0, 0, 0]], "relaxed_in": "r²SCAN", "starting_structure": "a calculated one from the Materials Project"}, "values": {"plasma_frequency_eV": null, "rms_fermi_velocity_1e5_m_per_s": null, "resistivity_times_mean_free_path_1e-16_ohm_m2": null}, "ground_state": {"method": "r²SCAN", "program": "dft", "energy_above_hull_meV_per_atom": 12, "magnetic_order": "none"}, "notes_on_the_results": {"notes": ["BoltzTraP2 interpolated the bands from 1887 irreducible k-points. The sums over the Fermi surface are at 300 K, without spin–orbit coupling. The plasma frequency is Drude's, unscreened. All electrons are taken to have one mean free path λ, which isn't calculated. Correlations that make electrons heavier are left out. The figures below failed a check, so they are only a guide, and aren't given as values.", "The plasma frequency is 2.66 eV in the ab plane and 2.87 along c, with a root mean square of 2.74. The root-mean-square velocity is 3.04 × 10⁵ m/s.", "The resistivity times λ is 22.7 × 10⁻¹⁶ Ω m² in the ab plane and 19.8 along c, with a harmonic mean of 21.6.", "These figures aren't settled: between the two densest k-meshes that were used, the lowest, the middle and the highest plasma frequency differ by 0.21, 0.21 and 0.23 eV, and their root mean square by 8%.", "The remaining notes are on the crystal's structure and ground state.", "The crystal lies 12 meV per atom above another structure of this formula, one built by analogy with a form of Nb₂C, in space group Pnma."]}, "run_times": {"this_property": ["r²SCAN single point with band energies, 5 runs (3 atoms, 1,728 k-points): from 4 s (bands at 264 k-points) to 7 s (bands at 1,887 k-points) on 4 vCPUs, summing to 26 s.", "BoltzTraP2, band interpolation and Boltzmann transport, 3 runs (3 atoms, 4 bands): from 4 s (264 irreducible k-points) to 24 s (1,887 irreducible k-points) on 4 vCPUs (AMD EPYC), summing to 34 s.", "Together these used 4.0 vCPU-minutes."]}}